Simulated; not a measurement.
{"formula": "LaPdSi2", "space_group": "Cmcm", "property": "electric field gradients and quadrupole couplings", "method": {"name": "r²SCAN", "program": "our DFT code", "known_error": "In our tests on 74 crystals, 83 quadrupole couplings of various elements lay typically 10% from the measured ones, and within 25% four times in five, though small ones can be far off."}, "notes": ["The gradients are for atoms at rest. Vzz is the tensor's principal value of largest size. A coupling is the size of eQVzz/h, for the isotope's tabulated quadrupole moment Q (Stone, IAEA, INDC(NDS)-0833, 2021). A site's number counts its element's sites in the structure's order.", "The gradient at Pd is what is left of large parts that cancel. In our repeats of gradients over 0.3 × 10²¹ V/m² that passed our other checks, our DFT code's and VASP's sizes differed by over a quarter at 3 of 36 sites of Pd and 12 of 55 of Pt."], "caution": "Some of these results are doubtful; see the notes after them.", "structure": {"cell": {"a": 4.345, "b": 17.102, "c": 4.242}, "sites": [["La", "4c", 0, 0.1056, 0.25], ["Pd", "4c", 0, 0.3199, 0.25], ["Si", "4c", 0, 0.464, 0.25], ["Si", "4c", 0, 0.7505, 0.25]], "relaxed_in": "r²SCAN", "starting_structure": "a guess, made by putting other elements into a known structure and scaling its cell"}, "values": {"sites": {"La": {"Vzz_1e21_V_per_m2": 3.89, "asymmetry": 0.38, "Vzz_axis": "along b", "isotope": "139La", "quadrupole_coupling_size_MHz": 19.4, "highest_NQR_line_MHz": 4.09}, "Pd": {"Vzz_1e21_V_per_m2": 2.48, "asymmetry": 0.6, "isotope": "105Pd", "quadrupole_coupling_size_MHz": 39.6, "highest_NQR_line_MHz": 11.2}, "Si1": {"Vzz_1e21_V_per_m2": 2.92, "asymmetry": 0.04}, "Si2": {"Vzz_1e21_V_per_m2": -4.15, "asymmetry": 0.32}}}, "ground_state": {"method": "r²SCAN", "program": "our DFT code", "energy_above_hull_meV_per_atom": 17, "magnetic_order": "none"}, "notes_on_the_results": {"notes": ["At Pd, Si1 and Si2, a coarser mesh of k-points may change the gradient by up to a quarter, or by 0.04 × 10²¹ V/m² where it is small.", "The remaining notes are on the crystal's structure and ground state.", "The crystal's relaxation began in space group P2_1/m with 8 atoms in the primitive cell, and ended within 0.03 Å of the higher symmetry of space group Cmcm."]}, "run_times": {"this_property": ["Our DFT code, r²SCAN single point with electric field gradients, 2 runs (8 atoms): 7 s (1,200 k-points) and 23 s (2,560 k-points) on 16 vCPUs."]}}